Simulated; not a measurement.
{"formula": "GaAl2P3", "space_group": "Cc", "property": "point defect", "of": {"defect": "Al on Ga's site"}, "method": {"name": "r²SCAN supercell at one k-point, searched from several starting structures in PBEsol, corrected for its size, and set against HSE06's band edges", "program": "VASP 6.6.1, with our DFT code for the band edges and the permittivity, and pydefect 0.10.1 for the correction", "known_error": "This sort of defect wasn't checked systematically, but donors' levels deeper than 0.1 eV were 0.4 eV from measured ones on average, and anion vacancies' 0.6 eV; formation energies were 0.5 eV off for Schottky and Frenkel pairs, nearly all in halides, and a like calculation of neutral oxygen vacancies was 0.8 eV off."}, "notes": ["An electron that might trap itself beside it wasn't sought. Only the nearest neighbours are listed, so longer bonds may be left out.", "The remaining notes are on the crystal's structure and ground state.", "The gap in r²SCAN is typically 20 to 30% too narrow, by our tests."], "caution": "Some of these results are doubtful; see the notes after them.", "values": {"host_band_gap_eV": 2.29, "stable_charges": [0], "transition_levels": [], "formation_energy_with_fermi_level_at_valence_band_top_eV": {"0": -0.01}, "formation_energy_with_fermi_level_in_mid_gap_eV": -0.01, "growth_for_these_energies": {"favours_the_defect": "most", "chemical_potentials_from_elements_at_0_K_eV": {"Al": -1.49, "Ga": -1.05}, "in_equilibrium_with": ["solid AlP from the Materials Project", "solid GaP from the Materials Project"]}}, "structure": {"cell": {"a": 6.702, "b": 11.606, "c": 6.701, "beta": 109.48}, "sites": [["Ga", "4a", 0, 0.083, 0], ["Al", "4a", 0.0002, 0.2499, 0.5001], ["Al", "4a", 0.4996, 0.0834, 0.5], ["P", "4a", 0.3749, 0.4168, 0.1252], ["P", "4a", 0.3752, 0.2503, 0.6251], ["P", "4a", 0.3749, 0.0834, 0.125]], "relaxed_in": "r²SCAN", "starting_structure": "a calculated one from the Alexandria database"}, "ground_state": {"method": "r²SCAN", "program": "our DFT code", "energy_above_hull_meV_per_atom": 3, "magnetic_order": "none"}, "notes_on_the_results": {"notes": ["Charges from +2 to −2 were calculated, in a supercell of 48 atoms whose images lie 10.2 Å apart. There, at one mean-value k-point, away from Γ, VASP relaxed 16 defect structures with PBEsol, and then, with r²SCAN, the best at each charge that the defect held. A relaxation stops, often at its first step in the second functional, once it is predicted to gain under 4 meV more in the first or 8 meV in the second, and that gain is counted. One that runs out of steps may have up to 50 meV left. The size correction (after Kumagai and Oba) uses a static permittivity of 10.1.", "Aligned by the mean electrostatic potential, HSE06's valence-band top lies 0.30 eV below r²SCAN's, and its conduction-band bottom 0.07 eV above r²SCAN's, whose gap is 1.93 eV with the supercell's settings. Unless it is said below, a deep level stays put while those edges move, so its depth changes by that edge's shift.", "The defect is neutral at every Fermi level, with no level in the gap.", "At a charge of 0, it has 4 P at 2.36 Å, where Ga had 4 P at 2.37 Å.", "These energies put the crystal 3 meV per atom above its competing phases of other formulas, which is within the functional's error, so it is taken as level with them, which narrows the chemical potentials' range or fixes them.", "With the Fermi level at the valence-band top, the formation energy is 1.85 eV at a charge of +2. By these runs that charge is never stable, and in a larger cell the defect may not keep it.", "When neutral it costs about nothing, so it mixes freely with the host."]}, "run_times": {"this_property": ["Our DFT code, r²SCAN single point (12 atoms, 36 k-points): 8 s on 4 vCPUs (AMD EPYC).", "Our DFT code, HSE06 single point with band energies (12 atoms, 36 k-points, bands at 2 k-points): 63 s on 16 vCPUs (AMD EPYC).", "Our DFT code, r²SCAN single point with band energies (12 atoms, 84 k-points, bands at 4 k-points): 11 s on 4 vCPUs (AMD EPYC).", "Our DFT code, r²SCAN DFPT Γ-point phonons, permittivity and Born charges with their ground state (12 atoms, 4×4×4 k-mesh, 6×6×6 k-mesh for the density and further k-points of its own for the field's response): 83 s on 16 vCPUs (AMD EPYC).", "pydefect, finite-size charge corrections, 14 runs: 1 to 2 s each on 4 vCPUs, summing to 27 s.", "Its runs, timed or not, include those on the perfect crystal, and any on an element, but not those behind its hull of competing phases."]}}